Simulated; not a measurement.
{"formula": "CrF4", "space_group": "C2/c", "property": "refractive index and optical absorption", "method": {"name": "r²SCAN+U+rVV10 by independent particles, moved to HSE06's gap, without excitons, local fields, phonons or spin–orbit coupling", "program": "dft", "known_error": "We have no test on magnets, and in our tests on 54 other crystals with direct gaps over 1.2 eV, it missed the refractive index measured below the gap by 3% on average."}, "notes": ["The onsets share the error of HSE06's gap. In our tests on 44 magnetic insulators of 3d metals, HSE06 missed the measured gap, mostly an edge of absorption, by 0.7 eV on average, and was usually too wide.", "Coordinates of k are in the reciprocal axes of the conventional cell.", "The remaining notes are on the crystal's structure and ground state.", "In our tests on five chlorides and bromides, the gap in r²SCAN with a U was up to 1.5 eV too narrow. We have tested no fluoride, whose gap may be several eV too narrow.", "r²SCAN+U+rVV10 can choose the wrong magnetic order, or give one to a crystal that really has none."], "caution": "Some of these results are doubtful; see the notes after them.", "values": {"refractive_index_at_long_wavelengths": 1.72, "electronic_permittivity": 2.96, "refractive_index_at_589_nm": 1.76, "refractive_index_at_589_nm_by_polarisation": {"along c": 1.63, "along b": 1.8, "perpendicular to the bc plane": 1.83}, "birefringence_at_long_wavelengths": 0.177, "birefringence_at_589_nm": 0.202, "abbe_number": 24, "onset_of_direct_absorption_at_1_per_μm_eV": 3.34, "onset_above_band_gap_eV": 0.05, "onset_of_direct_absorption_at_10_per_μm_eV": 5.02, "direct_absorption_at_589_nm_per_μm": 0, "efficiency_of_an_ideal_solar_cell_0.5_μm_thick_by_direct_absorption_percent": 2.0}, "structure": {"cell": {"a": 14.182, "b": 9.485, "c": 7.118, "beta": 102.51}, "sites": [["Cr", "8f", 0.0028, 0.2398, 0.4971], ["Cr", "8f", 0.1913, 0.4978, 0.6156], ["F", "4e", 0, 0.3174, 0.25], ["F", "4e", 0, 0.8222, 0.25], ["F", "8f", 0.0664, 0.1008, 0.103], ["F", "8f", 0.0669, 0.4106, 0.6058], ["F", "8f", 0.109, 0.3503, -0.0011], ["F", "8f", 0.1143, 0.1683, 0.5101], ["F", "8f", 0.1855, 0.4298, 0.3617], ["F", "8f", 0.2098, 0.0976, 0.8906], ["F", "8f", 0.2443, 0.346, 0.7133]], "relaxed_in": "r²SCAN+U+rVV10 (U = 1 eV on Cr)", "starting_structure": "a measured one from the Crystallography Open Database"}, "ground_state": {"method": "r²SCAN+U+rVV10", "program": "dft", "energy_above_hull_meV_per_atom": 0, "magnetic_order": "antiferromagnetic"}, "notes_on_the_results": {"notes": ["Every transition is moved up by 1.98 eV, which makes the least direct gap 3.30 eV, as in HSE06. That is also its band gap, to within 0.02 eV.", "The transition across r²SCAN+U+rVV10's least direct gap, at the zone-boundary point k = (0.5, 0.5, −0.5), is forbidden or nearly so: its Kane energy 2|p|²/m is under 0.01 eV. No transition at that point up to 3.0 eV higher has a mean Kane energy of 1 eV.", "Some polarisation reaches 1 per μm at 3.33 eV, but from 4.01 to 4.96 eV none does, and only at 4.98 eV do they all. The first polarisation lies along a and the last nearly perpendicular to the ab plane, 85° apart. In between, the strongest absorption falls back to 0.00 per μm, at 4.16 eV.", "Up to 10 eV, the mean ε₂, smoothed, has peaks of 0.45 at 3.7 eV, 2.3 at 5.3 eV, 3.7 at 8.2 eV and 3.6 at 9.3 eV.", "The shift exceeds the gap that it corrects, so the strength of the absorption near the edge is uncertain. Where that absorption is strong, the index is uncertain too, even at long wavelengths. In a magnet one shift for all transitions is crude, and those within an ion's own shell, which colour many such crystals, are missing. Local fields would lower the index and the absorption most for light polarised perpendicular to its chains.", "A weaker band lies below the main absorption, and the onset at 1 per μm may be either's.", "The remaining notes are on the crystal's structure and ground state.", "Its volume ends 6% smaller than in the measured structure from which it began. The calculation leaves out thermal and zero-point expansion."]}, "run_times": {"this_property": ["HSE06 single point with band energies (40 atoms, 18 k-points, bands at 5 k-points, spin-polarised): 1.7 min on 32 vCPUs (AMD EPYC).", "r²SCAN+U+rVV10 single point with independent-particle optics, 2 runs (40 atoms, 96 k-points, spin-polarised): 3.3 min (1 k-point for the optics, 90 empty bands) and 3.7 h (147 empty bands) on 16 vCPUs (AMD EPYC).", "Together these used 61 vCPU-hours."]}}